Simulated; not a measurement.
{"material": "amorphous SiO₂/largely crystalline HfO₂ with an oxide layer of 75% Ti and 25% Ga", "family": "dipole layers between amorphous silica and largely crystalline hafnia", "design": {"dopant": "Ga", "codopant": "Ti", "share": 75}, "added_cations_1e14_per_cm2": {"Ga": 1.81, "Ti": 5.44}, "method": "Learned potentials made this structure. NEP89 quenched the two films, and PET-MAD relaxed them, and then, with every mass set to 25 u, melted the middle of the stack at 5000 K, held it at 3200 K for 4.5 ps, cooled it to 1400 K in 9 ps and then to 100 K, and relaxed it. r²SCAN at 500 eV (PAW, Γ point, dipole correction) then relaxed it for up to 12 steps, towards 0.12 eV/Å. Atoms tagged 0 stayed where the potentials put them, and those tagged 2 moved as one body. The undoped stacks' and crystalline oxides' values were calculated beforehand in the DFT code, with the same PAW files. A threshold shift is the vacuum step of a blank, which is the same stack with a layer of HfO₂, less this stack's.", "check_against_measurements": "This method missed its check: for six elements, differences between mean shifts were 0.32 V off, where 0.25 was allowed and predicting no change gives 0.44. That supports a large change's direction, and not its size. The other quantities are unchecked. No measured shift was compared for Ga. Measured with Ti alone, in other stacks: about +0.25 V for 1 nm of its oxide (Maeng et al., Applied Physics Letters 96, 082905, 2010).", "limits": "There is no silicon channel, gate metal or fixed charge, and the layer was put at the interface by hand. The potentials have no explicit long-range electrostatics. PET-MAD's energies favour large dipoles more than r²SCAN's do, so it probably exaggerates differences between layers. The slab's free faces can set its gap. The melt's height is fixed by an assumed volume for each oxide, which the added thickness mostly repeats.", "note": "This is one small glass. Its step scatters from glass to glass by 0.6 to 1.2 V, depending on the layer, so only the mean of many is a prediction. A state's shares are as the DFT code divides it among the atoms, and another division would give other shares.", "zero_of_the_shifts": "The blank only adds HfO₂ to HfO₂, which should shift nothing, yet its vacuum step lies 0.26 ± 0.05 V from that of the stack with no layer, for an unknown cause. So the zero of these shifts is unsure by about that much, and those from the blank were mostly more negative than the measured ones.", "threshold_shift_of_all_cells_V": {"mean": 0.003, "standard_error": 0.065, "cells": 126, "mean_from_the_stack_with_no_layer": 0.259}, "r2SCAN": {"vacuum_step_hafnia_less_silica_eV": -1.103, "slab_gap_eV": 2.979, "highest_filled_state_shares": {"O": 0.95, "Si": 0.0, "Hf": 0.05, "Ti": 0.0, "Ga": 0.0}, "lowest_empty_state_shares": {"O": 0.21, "Si": 0.0, "Hf": 0.03, "Ti": 0.76, "Ga": 0.0}, "threshold_shift_V": -0.068, "largest_force_left_eV_per_angstrom": 0.054, "dopants": {"Ga": {"effective_coordination_number": 3.28, "oxygen_bond_angstrom": 1.809, "share_of_its_oxygens_on_Si": 0.43, "share_of_its_oxygens_on_Hf": 0.71}, "Ti": {"effective_coordination_number": 4.42, "oxygen_bond_angstrom": 1.879, "share_of_its_oxygens_on_Si": 0.19, "share_of_its_oxygens_on_Hf": 0.81}}, "Si_O_Si_bridges": 42, "oxygens_on_one_Si": 12, "O_O_bonds": 0}, "structure_from_the_learned_potentials": {"cell_angstrom": [10.5, 10.5, 29.0], "elements": "O O O O O Si Si O O O O O O O Si O O Si O O O Si Si Si Si O O Si O O O Si O Si O O O O O O O Si O O O Si O Si O O Si Si O O Si O Si O O Si Si O O O Si O Si O O Si O Si Hf Hf Hf Hf Hf O O O O Hf O O Hf O Hf Hf Hf O O O O Hf O Hf O O O O O O O O O O O O O O O Hf Hf O Hf O Hf O O O Hf O Hf O O O O Hf O Hf O Hf Hf Hf O O O O O O O O O Hf Ti O Ti O O O Ti Ti O Ga O O O O Ti O Ga O O O O O Ti", "tags": "11101111001111100001111010001011000001101101100001000001001011000110000121212121212221212211122211122221221121121221221211112211111121221221221111111111111111111111111", "positions_angstrom": [[5.296, 10.385, 11.085], [2.347, 8.023, 10.707], [2.305, 4.58, 10.093], [6.349, 4.383, 5.872], [6.692, 8.753, 9.609], [3.356, 7.622, 11.945], [3.321, 4.756, 11.332], [4.843, 4.897, 10.848], [3.03, 7.819, 6.224], [0.044, 4.913, 8.602], [0.029, 0.318, 10.019], [6.781, 1.22, 13.365], [0.871, 10.123, 12.566], [8.325, 9.638, 17.342], [3.953, 0.743, 10.998], [4.617, 9.996, 6.392], [5.6, 1.878, 5.878], [1.66, 4.864, 8.658], [2.139, 3.711, 7.626], [3.005, 6.079, 12.182], [7.522, 5.161, 11.238], [6.394, 1.716, 14.849], [2.477, 9.087, 9.494], [7.954, 4.515, 6.136], [6.319, 4.947, 10.175], [3.749, 8.804, 8.573], [10.024, 2.492, 7.558], [2.183, 3.877, 6.005], [8.967, 3.572, 12.741], [4.959, 3.397, 7.951], [0.993, 2.062, 11.931], [8.965, 4.398, 11.328], [3.728, 3.622, 5.575], [8.817, 10.15, 6.272], [9.662, 0.844, 5.54], [1.021, 2.878, 5.41], [1.15, 9.013, 8.57], [5.155, 2.687, 14.876], [6.403, 6.2, 9.14], [2.187, 6.271, 8.063], [0.361, 4.813, 14.361], [2.339, 2.211, 12.835], [5.723, 0.973, 8.35], [7.219, 9.008, 12.205], [2.766, 0.027, 10.173], [6.803, 7.678, 8.423], [1.872, 5.429, 5.597], [10.202, 9.527, 9.054], [5.679, 7.827, 7.254], [3.419, 1.066, 12.492], [5.149, 3.364, 6.323], [10.038, 2.383, 5.93], [9.385, 9.998, 7.773], [8.171, 4.303, 7.751], [5.798, 0.552, 6.768], [4.297, 2.12, 10.223], [9.48, 3.697, 8.499], [8.848, 3.365, 5.39], [9.117, 0.811, 12.072], [4.233, 8.568, 7.059], [6.041, 8.955, 11.099], [9.198, 3.361, 10.065], [7.244, 10.468, 6.389], [8.555, 5.945, 5.619], [9.135, 7.288, 6.339], [2.987, 3.64, 12.455], [5.432, 2.404, 9.108], [8.223, 7.359, 7.698], [0.26, 7.228, 6.516], [1.817, 6.752, 6.552], [8.934, 8.699, 5.537], [0.162, 0.683, 11.596], [0.92, 1.395, 23.174], [5.05, 4.765, 19.527], [3.515, 3.145, 22.089], [9.286, 8.463, 18.855], [8.763, 6.645, 22.066], [3.594, 3.183, 19.857], [2.398, 4.894, 21.794], [4.104, 6.58, 19.985], [7.643, 4.896, 21.781], [1.567, 1.45, 16.399], [4.885, 3.149, 23.563], [7.328, 10.14, 23.599], [6.18, 1.394, 23.185], [5.67, 2.882, 18.274], [3.516, 6.647, 22.086], [6.443, 9.4, 16.939], [8.761, 10.145, 22.065], [2.072, 3.143, 23.61], [1.056, 2.398, 18.698], [2.64, 0.23, 17.683], [3.62, 5.073, 15.007], [6.18, 4.895, 23.183], [10.13, 3.145, 23.541], [0.924, 4.893, 23.176], [2.109, 2.402, 14.461], [5.423, 10.319, 18.405], [8.694, 5.027, 15.343], [4.925, 1.401, 21.604], [4.925, 8.395, 21.602], [7.329, 6.645, 23.597], [2.07, 6.646, 23.603], [3.571, 10.157, 20.012], [7.644, 8.394, 21.778], [10.172, 1.398, 21.584], [3.896, 5.044, 17.929], [8.956, 3.236, 19.928], [10.173, 8.399, 21.586], [9.572, 8.365, 10.006], [1.619, 10.116, 15.503], [6.181, 8.393, 23.181], [7.526, 3.544, 17.709], [7.328, 3.146, 23.599], [0.924, 8.396, 23.174], [0.958, 5.411, 19.25], [3.513, 10.148, 22.086], [4.884, 10.148, 23.558], [10.478, 0.511, 17.421], [2.069, 10.146, 23.607], [1.14, 8.776, 13.989], [9.002, 6.69, 19.91], [4.054, 1.239, 18.771], [6.896, 5.174, 18.892], [10.131, 6.646, 23.54], [4.884, 6.647, 23.562], [10.18, 7.776, 13.112], [4.623, 4.012, 16.244], [9.067, 10.182, 19.898], [10.316, 5.858, 16.24], [6.132, 0.393, 15.734], [2.156, 4.063, 18.439], [8.761, 3.146, 22.066], [9.871, 1.473, 19.32], [2.397, 1.398, 21.791], [10.172, 4.894, 21.588], [8.366, 1.722, 17.937], [2.399, 8.399, 21.793], [4.923, 4.9, 21.603], [10.218, 2.174, 15.537], [10.128, 10.151, 23.54], [7.644, 1.395, 21.788], [0.98, 7.575, 15.86], [4.576, 8.463, 19.406], [9.342, 3.617, 14.492], [8.844, 7.057, 17.243], [1.889, 8.917, 17.164], [9.37, 4.598, 17.799], [6.556, 3.354, 9.774], [4.9, 7.858, 11.483], [7.05, 6.547, 17.243], [9.018, 0.831, 16.323], [8.81, 10.295, 14.764], [2.046, 4.329, 14.761], [7.726, 2.455, 15.567], [6.395, 7.625, 16.0], [10.08, 5.557, 11.284], [6.389, 7.864, 18.531], [9.762, 5.036, 19.595], [0.663, 8.513, 18.438], [9.946, 7.325, 11.416], [2.923, 8.355, 13.3], [3.415, 8.218, 17.753], [1.361, 4.521, 16.628], [6.433, 4.865, 16.479], [3.226, 2.585, 17.112], [8.008, 10.421, 13.12]]}, "structure_after_r2SCAN": {"cell_angstrom": [10.5, 10.5, 29.0], "elements": "O O O O O Si Si O O O O O O O Si O O Si O O O Si Si Si Si O O Si O O O Si O Si O O O O O O O Si O O O Si O Si O O Si Si O O Si O Si O O Si Si O O O Si O Si O O Si O Si Hf Hf Hf Hf Hf O O O O Hf O O Hf O Hf Hf Hf O O O O Hf O Hf O O O O O O O O O O O O O O O Hf Hf O Hf O Hf O O O Hf O Hf O O O O Hf O Hf O Hf Hf Hf O O O O O O O O O Hf Ti O Ti O O O Ti Ti O Ga O O O O Ti O Ga O O O O O Ti", "tags": "11101111001111100001111010001011000001101101100001000001001011000110000121212121212221212211122211122221221121121221221211112211111121221221221111111111111111111111111", "positions_angstrom": [[5.243, 10.419, 11.064], [2.356, 8.091, 10.719], [2.294, 4.614, 10.096], [6.349, 4.383, 5.872], [6.68, 8.754, 9.612], [3.354, 7.691, 11.959], [3.32, 4.827, 11.314], [4.836, 4.94, 10.823], [3.03, 7.819, 6.224], [0.044, 4.913, 8.602], [0.032, 0.377, 9.92], [6.692, 1.543, 13.138], [0.727, 10.201, 12.47], [8.081, 9.874, 17.128], [3.905, 0.791, 10.979], [4.617, 9.996, 6.392], [5.6, 1.878, 5.878], [1.66, 4.864, 8.658], [2.139, 3.711, 7.626], [3.006, 6.146, 12.17], [7.509, 5.208, 11.193], [6.269, 1.95, 14.64], [2.477, 9.121, 9.481], [7.954, 4.515, 6.136], [6.304, 4.959, 10.144], [3.749, 8.804, 8.573], [10.024, 2.492, 7.558], [2.183, 3.877, 6.005], [8.893, 3.591, 12.672], [4.959, 3.397, 7.951], [0.958, 2.14, 11.809], [8.944, 4.439, 11.282], [3.728, 3.622, 5.575], [8.817, 10.15, 6.272], [9.662, 0.844, 5.54], [1.021, 2.878, 5.41], [1.15, 9.013, 8.57], [4.973, 2.836, 14.761], [6.386, 6.199, 9.102], [2.187, 6.271, 8.063], [0.196, 4.978, 14.2], [2.267, 2.296, 12.762], [5.723, 0.973, 8.35], [7.196, 9.144, 12.189], [2.742, 0.079, 10.124], [6.803, 7.678, 8.423], [1.872, 5.429, 5.597], [10.202, 9.527, 9.054], [5.679, 7.827, 7.254], [3.34, 1.124, 12.464], [5.149, 3.364, 6.323], [10.038, 2.383, 5.93], [9.385, 9.998, 7.773], [8.171, 4.303, 7.751], [5.798, 0.552, 6.768], [4.278, 2.158, 10.209], [9.48, 3.697, 8.499], [8.848, 3.365, 5.39], [9.024, 0.959, 11.854], [4.233, 8.568, 7.059], [6.02, 9.005, 11.09], [9.187, 3.368, 10.056], [7.244, 10.468, 6.389], [8.555, 5.945, 5.619], [9.135, 7.288, 6.339], [2.969, 3.702, 12.415], [5.431, 2.405, 9.106], [8.223, 7.359, 7.698], [0.26, 7.228, 6.516], [1.817, 6.752, 6.552], [8.934, 8.699, 5.537], [0.09, 0.786, 11.48], [0.675, 1.672, 22.968], [4.822, 5.05, 19.342], [3.269, 3.423, 21.883], [9.078, 8.726, 18.656], [8.518, 6.922, 21.86], [3.357, 3.466, 19.676], [2.153, 5.171, 21.588], [3.877, 6.858, 19.774], [7.398, 5.173, 21.575], [1.362, 1.671, 16.295], [4.64, 3.427, 23.357], [7.082, 10.417, 23.393], [5.934, 1.671, 22.979], [5.464, 3.11, 18.132], [3.27, 6.924, 21.88], [6.207, 9.589, 16.708], [8.516, 10.422, 21.859], [1.827, 3.42, 23.404], [0.812, 2.664, 18.444], [2.406, 0.486, 17.6], [3.439, 5.238, 14.849], [5.935, 5.172, 22.977], [9.884, 3.422, 23.335], [0.679, 5.17, 22.97], [1.937, 2.541, 14.359], [5.197, 10.578, 18.132], [8.511, 5.335, 15.096], [4.68, 1.679, 21.398], [4.68, 8.673, 21.396], [7.083, 6.923, 23.391], [1.825, 6.923, 23.397], [3.41, 10.408, 19.826], [7.399, 8.672, 21.572], [9.927, 1.676, 21.378], [3.698, 5.286, 17.727], [8.705, 3.506, 19.697], [9.927, 8.676, 21.38], [9.575, 8.406, 10.046], [1.48, 10.33, 15.398], [5.936, 8.67, 22.975], [7.332, 3.76, 17.612], [7.083, 3.424, 23.393], [0.679, 8.674, 22.968], [0.738, 5.662, 19.061], [3.268, 10.426, 21.88], [4.639, 10.426, 23.352], [10.257, 0.671, 17.285], [1.824, 10.423, 23.401], [1.104, 8.928, 13.925], [8.776, 6.959, 19.697], [3.874, 1.507, 18.619], [6.671, 5.429, 18.728], [9.886, 6.924, 23.334], [4.639, 6.924, 23.356], [10.208, 7.769, 13.147], [4.458, 4.212, 16.086], [8.828, 10.441, 19.699], [10.124, 6.131, 16.018], [6.097, 0.549, 15.434], [1.941, 4.327, 18.243], [8.516, 3.423, 21.86], [9.657, 1.716, 19.136], [2.151, 1.675, 21.585], [9.927, 5.171, 21.382], [8.158, 1.934, 17.783], [2.154, 8.676, 21.587], [4.677, 5.177, 21.397], [10.042, 2.432, 15.504], [9.883, 10.428, 23.334], [7.398, 1.672, 21.582], [0.84, 7.818, 15.763], [4.414, 8.726, 19.214], [9.166, 3.821, 14.414], [8.676, 7.342, 17.027], [1.704, 9.174, 17.062], [9.139, 4.881, 17.579], [6.549, 3.357, 9.778], [4.906, 7.9, 11.514], [6.893, 6.747, 17.036], [8.804, 1.029, 16.178], [8.748, 10.581, 14.561], [1.868, 4.491, 14.604], [7.556, 2.694, 15.417], [6.185, 7.795, 15.806], [10.062, 5.59, 11.257], [6.218, 8.112, 18.325], [9.539, 5.31, 19.384], [0.471, 8.74, 18.325], [9.953, 7.355, 11.446], [2.903, 8.465, 13.288], [3.278, 8.498, 17.548], [1.17, 4.815, 16.452], [6.286, 5.045, 16.317], [3.033, 2.829, 16.96], [7.889, 10.688, 12.96]]}, "run_times": ["melt and quench of 2 cells with the learned potential PET-MAD, 64 runs (167 atoms): 2,525 to 5,817 s each on 4 vCPUs (AMD EPYC, Intel Xeon).", "r²SCAN relaxation, 128 runs (167 atoms): 104 to 1,191 s each on 16 vCPUs (AMD EPYC, Intel Xeon).", "HSE06 single point, 4 runs (167 atoms): 773 to 1,158 s each on 16 vCPUs (Intel Xeon)."]}